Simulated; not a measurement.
{"formula": "Hf4GaC2Se", "space_group": "P-6m2", "property": "electric field gradients and quadrupole couplings", "method": {"name": "r²SCAN", "program": "dft", "known_error": "In our tests on 74 crystals, 83 quadrupole couplings of various elements lay typically 10% from the measured ones, and within 25% four times in five, though small ones can be far off."}, "notes": ["The gradients are for atoms at rest. Vzz is the tensor's principal value of largest size. A coupling is the size of eQVzz/h, for the isotope's tabulated quadrupole moment Q (Stone, IAEA, INDC(NDS)-0833, 2021). A site's number counts its element's sites in the structure's order.", "Spin–orbit coupling is left out, which can move the gradients at and beside Hf. In our tests it moved some heavy elements' by next to nothing, and Bi's in Bi₂Se₃ by over half."], "caution": "Some of these results are doubtful; see the notes after them.", "structure": {"cell": {"a": 3.356, "c": 13.161}, "sites": [["Hf", "2g", 0, 0, 0.3522], ["Hf", "2h", "1/3", "2/3", 0.1679], ["Ga", "1a", 0, 0, 0], ["C", "2i", "2/3", "1/3", 0.2608], ["Se", "1d", "1/3", "2/3", 0.5]], "relaxed_in": "r²SCAN", "starting_structure": "a calculated one from the Open Quantum Materials Database"}, "values": {"sites": {"Hf1": {"Vzz_1e21_V_per_m2": 4.95, "asymmetry": 0.0, "isotope": "177Hf", "quadrupole_coupling_size_MHz": 403, "highest_NQR_line_MHz": 86.4}, "Hf2": {"Vzz_1e21_V_per_m2": 6.54, "asymmetry": 0.0, "isotope": "177Hf", "quadrupole_coupling_size_MHz": 533, "highest_NQR_line_MHz": 114}, "Ga": {"Vzz_1e21_V_per_m2": -17.3, "asymmetry": 0.0, "Vzz_axis": "along c", "isotope": "69Ga", "quadrupole_coupling_size_MHz": 71.5, "highest_NQR_line_MHz": 35.8}, "C": {"Vzz_1e21_V_per_m2": 0.26, "asymmetry": 0.0}, "Se": {"Vzz_1e21_V_per_m2": 11.0, "asymmetry": 0.0}}}, "ground_state": {"method": "r²SCAN", "program": "dft", "energy_above_hull_meV_per_atom": 21, "magnetic_order": "none"}, "notes_on_the_results": {"notes": ["By Löwdin's projections, Ga's p orbital along the axis of Vzz holds 1.08 electrons, and the two across it 0.62 each on average. These counts move charge from anions to cations, so they compare only between sites with like neighbours, and to about 0.03 electron. In our tests such counts followed large changes of a gradient, but not always those of about 10%.", "At Hf1, Hf2, C and Se, a coarser mesh of k-points may change the gradient by up to a quarter, or by 0.04 × 10²¹ V/m² where it is small."]}, "run_times": {"this_property": ["r²SCAN single point with electric field gradients (8 atoms, 4,032 k-points): 26 s on 16 vCPUs (AMD EPYC).", "r²SCAN single point with electric field gradients (8 atoms, 1,805 k-points): 48 s on 4 vCPUs (AMD EPYC).", "r²SCAN single point (8 atoms, 900 k-points): 41 s on 4 vCPUs (AMD EPYC).", "Together these used 13 vCPU-minutes."]}}